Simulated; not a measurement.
{"formula": "Pb2MnNpS5", "space_group": "Cmc2_1", "property": "Bader charges", "method": {"name": "r²SCAN, with Bader's analysis of the density", "program": "our DFT code", "known_error": "In our tests on over 100 crystals, our DFT code's and VASP's mean charges of an element differed by 0.01 e in the median, and by about 0.3 e at most, in perchlorates, where our DFT code's match a calculation with all the electrons."}, "notes": ["Sites are numbered by element in the order of the structure's list, and are given only where an element's atoms differ by 0.05 e or more.", "A Bader charge is not an oxidation state: in a salt it's usually smaller, and in an alloy it also counts how the atoms share the space.", "Our own script averages the atoms' charges, and gives any maximum of the density on a bond between two like atoms of a non-metal or metalloid to those atoms.", "The values leave out spin–orbit coupling.", "The remaining notes are on the crystal's structure and ground state.", "A partly filled 5f shell has several states in r²SCAN, and a calculation can end in one that is up to 0.1 eV per atom above the lowest, with another gap and another ranking of the magnetic orders.", "The ground state's moments on neptunium are the spins alone, without the orbital moments that spin–orbit coupling brings. The real moments on neptunium, and their order, may be quite different, or they may vanish.", "r²SCAN puts the filled 5f levels of neptunium too high and the empty ones too low, so the real gap may be much wider than r²SCAN's.", "With spin–orbit coupling a gap in r²SCAN is usually too narrow, so it needn't be nearer the real one than the gap without.", "r²SCAN can choose the wrong magnetic order, or give one to a crystal that really has none."], "caution": "The crystal's structure or ground state is in some doubt; see the notes after the results.", "structure": {"cell": {"a": 4.027, "b": 17.041, "c": 13.007}, "sites": [["Pb", "4a", 0, 0.0825, 0], ["Pb", "4a", 0, 0.1334, 0.3348], ["Mn", "4a", 0, 0.4462, 0.2307], ["Np", "4a", 0, 0.2109, 0.6295], ["S", "4a", 0, 0.0511, 0.6306], ["S", "4a", 0, 0.2793, 0.9917], ["S", "4a", 0, 0.3047, 0.2687], ["S", "4a", 0, 0.3658, 0.6661], ["S", "4a", 0, 0.4938, 0.8932]], "relaxed_in": "r²SCAN", "starting_structure": "a calculated one from the Alexandria database"}, "values": {"mean_charges_e": {"Pb": 1.12, "Mn": 1.21, "Np": 2.03, "S": -1.1}, "charges_of_unlike_sites_e": {"S1": -1.13, "S2": -1.09, "S3": -1.11, "S4": -1.07, "S5": -1.08}, "mean_basin_volumes_Å3": {"Pb": 25.0, "Mn": 13.0, "Np": 19.1, "S": 28.2}}, "ground_state": {"method": "r²SCAN", "program": "our DFT code", "energy_above_hull_meV_per_atom": 28, "magnetic_order": "antiferromagnetic"}, "notes_on_the_results": {"notes": ["The remaining notes are on the crystal's structure and ground state.", "In its magnetic order, a distortion shifts atoms by up to 0.02 Å, which is averaged out in the structure that is given.", "The ground state's band edges weren't searched for again with spin–orbit coupling, so its gap with that may be too wide."]}, "run_times": {"this_property": ["Our DFT code, r²SCAN single point with Bader charges (36 atoms, 72 k-points, spin-polarised): 24 min on 16 vCPUs (Intel Xeon)."]}}